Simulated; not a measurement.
{"subject": "A step of wet etching: the Al–As bond of AlCl₂(H₂O)–AsH₂, attacked in water by OH⁻, with 3 further water molecules", "context": "The cluster is a free molecule that stands for one site of AlAs, with no lattice to hold it. A metal starts with at most four neighbours here, fewer than it has in many solids, and so may react far more easily than its film. Its levels include its uptake of water, which is taken to be fast, so they aren't like for like with a nonmetal's. It can take up only the case's own few waters, which it shares with any second metal, so it may still have too few. The etchant is met in TMAH, KOH and ammonia baths. Clusters and etchants are crossed systematically, so this needn't be a workable etch, and one step's rate isn't a film's etch rate.", "cluster_smiles": "[OH2]->[Al:1]([Cl])([Cl])[AsH2:2]", "etchant_smiles": "[OH-:3]", "numbered_atoms": "1 is the centre, 2 leaves it, and 3 or an atom like it attacks. Protons on N, O, S and halogens are free to move, so the names are of the starting forms.", "total_charge": -1, "method": {"search": "A learned potential (OrbMol-v2), with a correction for the solvent that we fitted to DFT, searched at random for the complexes, intermediates and saddles, with protons passing directly or by way of the other molecules. It kept only paths on which the named etchant breaks the named bond, though a water may bind the centre too, and which leave the cluster's other bonds whole. So an attack by another of the molecules, on another bond or on a capping group may be faster. Most of that search ran on a quicker network that we taught to copy the potential, which then refined the lowest. A second search tried more of the waters on each metal, and other ways of sharing them and their protons, at the minima and saddles of the likelier paths, and a third did so again at those that then seemed to decide the barrier. DFT converged those that seemed clearly lower, and ωB97M-V chose among them. B3LYP-D4 binds each of a metal's ligands about 10 kJ/mol more weakly than ωB97M-V. That, and its liking for H₃O⁺, were then allowed for in choosing those forms, the paths and the side wells. All structures are closed shells, so no path by way of radicals, or of the solid's own electrons and holes, was searched.", "structures_and_vibrations": "B3LYP-D4 in PySCF, in a C-PCM continuum of water with SMD's radii (but at least 2 Å for metals), then converged the lowest candidates, followed each saddle downhill to both its ends by relaxations in short steps, and gave the vibrations, by differences of its forces. Its basis is def2-SVP on H to F, and def2-TZVP on heavier atoms without the main groups' f functions, with diffuse functions on N, chalcogens and halogens. Every structure, vibration and energy here is from DFT or beyond. ", "energies": "Final energies are single points by PySCF, in the def2-TZVPD basis with density fitting, in SMD's continuum of water at 25 °C, with SMD18's radii for Br and I and at least 2 Å for each metal. Elements past Kr have def2's scalar-relativistic core potentials, and there is no other relativity, no spin–orbit coupling and no counterpoise correction. The second continuum is C-PCM, with 1.2 times the van der Waals radii (1.32 Å for H, and at least 2.4 Å for metals) and no surface tensions. The values in a vacuum are on the same structures. There most ions with two or more negative charges don't bind their last electrons, which only the basis holds in. CCSD(T) is a composite estimate of its basis limit in a vacuum, with ωB97M-V's solvation energy added: Hartree–Fock in quadruple zeta, MP2's correlation extrapolated from triple and quadruple zeta (both by PySCF), and Psi4's DLPNO-CCSD(T) less its local MP2 in triple zeta, with its normal cut-offs, but for a tight one on pairs and looser ones on triples. The bases are jun-cc-pV(n+d)Z for H, B to F and Al to Cl, cc-pwCVnZ for the d block, and aug-cc-pwCVnZ less its highest diffuse shell for the heavier p block, with core potentials from Cu on. The d block's outer cores and the heavier p block's d shells are correlated, and other cores are frozen. On 14 small reactions of ours, the local approximation was 0.014 eV (0.6% of their mean size) from canonical CCSD(T) on average, and at most 0.04 eV (3%), and bound every complex a little too weakly.", "charges_and_bond_orders": "Charges, Wiberg's bond orders (both in intrinsic atomic orbitals) and frontier levels are ωB97M-V's in SMD. Atoms are numbered by their lines in that point's own structure, and angles are in degrees.", "free_energies": "A free energy adds to each method's energy the zero-point and thermal terms of a rigid rotor and harmonic oscillator, with Grimme's free-rotor entropy for soft modes, at 1 mol/L. Each state is the lowest arrangement that was found for it, with no symmetry number or entropy of conformers, so values are for one bond. Changes of conformer and of hydrogen bonds, the moves of protons away from an intermediate's centre or within the reactants' and products' complexes, and a metal's uptake of water are all taken to be fast.", "barriers_and_rates": "The barrier is the largest rise in free energy along the path, from the separate reactants, their complex, or any intermediate that is reached before that rise's top. B3LYP-D4, with estimated thermal terms, judges which minima off the path are so reached. But where such a minimum seemed deep enough to raise the barrier, and its way in lay within about 30 kJ/mol of that top, ωB97M-V at 25 °C settles it for all methods. Every method's barrier is along the path that is lowest by ωB97M-V, which needn't be its own lowest. Rates are Eyring's, with no tunnelling or recrossing. The continuum is that of pure water at 25 °C at every temperature, which is a rough stand-in for a hot or concentrated bath, and its own entropy is counted in the energy. Bringing molecules together costs a gas's entropy here, so a barrier from the separate reactants probably grows too fast with temperature, by roughly 15 kJ/mol in 100 K, and these rates give no reliable activation energy."}, "known_errors": "These calculations missed their check against measurements, in every method. On 31 measured rates of molecules in water, ωB97M-V's barriers are 13 kJ/mol (17%) off on average, which is over a hundredfold in rate. It orders 49 of 53 clearly different pairs of molecules' rates rightly, but its differences are about as far off as the measured ones are large. Against 19 etch rates of Si, Ge and their compounds, each taken as one site's barrier, it's 27 kJ/mol (30%) off, and orders only 16 of 21 clear pairs rightly, so it doesn't predict selectivities. Its 22 activation energies are 30 kJ/mol (51%) too low on average. No molecule tested an oxidation, fluoride's attack on Si, or any bond of Si or Ge but Si–O, and nothing tested HfO₂, ZrO₂, a low-k film or any III–V compound but AlN. For metals, ωB97M-V's barriers are 15 kJ/mol (29%) too low on average for eight exchanges on dissolved Al and Ga. Against nine etch rates of metals' oxides they are 44 (54%) too low, and order only 8 of 14 clear pairs rightly. Water's own path also runs in such a bath, so a barrier above water's doesn't mean that this etchant slows the step. In our own tests, three new searches in place of the one, with an earlier and less thorough way of following them up, moved 102 barriers by 4 kJ/mol (6%) on average, 13 of them by over 10, and by at most 26. Converging and vibrating the structures again in a triple-zeta basis on every atom moved 21 smaller cases' barriers by 1.2 kJ/mol (1.4%) on average, and by at most 4. The forces leave out the grid's response. Adding it, on a finer grid, moved 34 structures' free energies by 0.3 kJ/mol on average (0.4% of a typical barrier), and by at most 3.", "separate_reactants": {"about": "The zero of every level is the cluster alone at 1 mol/L, and the etchant together with its waters at 1 mol/L, each in the continuum. Its metal has taken up no more water there, so the other levels include any that it then binds.", "cluster": {"centre": "Al2", "centre's_charge": 0.99, "centre's_neighbours": [{"atoms": "Al2–As5", "group": "AsH₂, which leaves", "length_ang": 2.432, "bond_order": 0.9, "charge": -0.24}, {"atoms": "Al2–O1", "group": "OH₂", "length_ang": 1.892, "bond_order": 0.38, "charge": -0.7, "hydrogen_bonds_accepted": 0, "angle_from_the_leaving_atom": 106}, {"atoms": "Al2–Cl3", "group": "Cl", "length_ang": 2.174, "bond_order": 0.79, "charge": -0.47, "hydrogen_bonds_accepted": 0, "angle_from_the_leaving_atom": 114}, {"atoms": "Al2–Cl4", "group": "Cl", "length_ang": 2.169, "bond_order": 0.79, "charge": -0.47, "hydrogen_bonds_accepted": 0, "angle_from_the_leaving_atom": 120}], "highest_filled_eV": -8.731, "lowest_empty_eV": 0.503}, "etchant_with_its_waters": {"molecules": "OH⁻ + 3 H₂O", "highest_filled_eV": -9.85}}, "mechanism": "hydrolysis, in which the metal's uptake of water isn't counted as a step of its own", "lowest_path_found": [{"point": "the reactants' complex", "molecules": "AlAsH₃OCl₂⁻ + 4 H₂O", "free_energy_at_25_C_kJ_per_mol": {"ωB97M-V": -76.5, "PBE0-D3(BJ)": -77.2, "r²SCAN-D4": -75.4, "LC-ωPBE-D3(BJ)": -74.1, "ωB97M-V in C-PCM": -98.4}, "energy_without_thermal_terms_by_ωB97M-V_kJ_per_mol": -148.5, "centre": "Al2", "centre's_charge": 0.98, "centre's_neighbours": [{"atoms": "Al2–As5", "group": "AsH₂, which leaves", "length_ang": 2.452, "bond_order": 0.83, "charge": -0.28}, {"atoms": "Al2–O1", "group": "OH", "length_ang": 1.769, "bond_order": 0.55, "charge": -0.91, "hydrogen_bonds_accepted": 2, "angle_from_the_leaving_atom": 108}, {"atoms": "Al2–Cl3", "group": "Cl", "length_ang": 2.201, "bond_order": 0.74, "charge": -0.5, "hydrogen_bonds_accepted": 0, "angle_from_the_leaving_atom": 109}, {"atoms": "Al2–Cl4", "group": "Cl", "length_ang": 2.199, "bond_order": 0.75, "charge": -0.49, "hydrogen_bonds_accepted": 0, "angle_from_the_leaving_atom": 115}]}, {"point": "saddle 1", "what": "Between the two ends of its descents, Al2–As5 breaks.", "unstable_mode_per_cm": "122i", "that_mode_mostly_changes": ["Al2–As5"], "free_energy_at_25_C_kJ_per_mol": {"ωB97M-V": -40.4, "PBE0-D3(BJ)": -34.1, "r²SCAN-D4": -40.6, "LC-ωPBE-D3(BJ)": -29.8, "ωB97M-V in C-PCM": -69.3}, "energy_without_thermal_terms_by_ωB97M-V_kJ_per_mol": -107.7, "centre": "Al2", "centre's_charge": 1.15, "centre's_neighbours": [{"atoms": "Al2–As5", "group": "AsH₂, which leaves", "length_ang": 3.364, "bond_order": 0.24, "charge": -0.66}, {"atoms": "Al2–O1", "group": "OH", "length_ang": 1.752, "bond_order": 0.59, "charge": -0.95, "hydrogen_bonds_accepted": 1, "angle_from_the_leaving_atom": 75}, {"atoms": "Al2–Cl3", "group": "Cl", "length_ang": 2.177, "bond_order": 0.76, "charge": -0.48, "hydrogen_bonds_accepted": 0, "angle_from_the_leaving_atom": 81}, {"atoms": "Al2–Cl4", "group": "Cl", "length_ang": 2.182, "bond_order": 0.75, "charge": -0.49, "hydrogen_bonds_accepted": 0, "angle_from_the_leaving_atom": 87}, {"atoms": "Al2–O9", "group": "OH₂", "length_ang": 1.854, "bond_order": 0.41, "charge": -0.76, "hydrogen_bonds_accepted": 0, "angle_from_the_leaving_atom": 171}]}, {"point": "intermediate 1", "what": "an intermediate with the bond broken, and no new group other than water on the metal", "molecules": "AlH₃O₂Cl₂ + AsH₂⁻ + 3 H₂O", "free_energy_at_25_C_kJ_per_mol": {"ωB97M-V": -64.3, "PBE0-D3(BJ)": -64.1, "r²SCAN-D4": -75.1, "LC-ωPBE-D3(BJ)": -55.4, "ωB97M-V in C-PCM": -91.8}, "energy_without_thermal_terms_by_ωB97M-V_kJ_per_mol": -128.8, "centre": "Al2", "centre's_charge": 1.25, "centre's_neighbours": [{"atoms": "Al2–As5", "group": "AsH₂, which leaves", "length_ang": 4.371, "bond_order": 0, "charge": -0.61}, {"atoms": "Al2–O1", "group": "OH", "length_ang": 1.741, "bond_order": 0.6, "charge": -0.95, "hydrogen_bonds_accepted": 1, "angle_from_the_leaving_atom": 95}, {"atoms": "Al2–Cl3", "group": "Cl", "length_ang": 2.166, "bond_order": 0.79, "charge": -0.48, "hydrogen_bonds_accepted": 0, "angle_from_the_leaving_atom": 143}, {"atoms": "Al2–Cl4", "group": "Cl", "length_ang": 2.165, "bond_order": 0.78, "charge": -0.48, "hydrogen_bonds_accepted": 0, "angle_from_the_leaving_atom": 78}, {"atoms": "Al2–O9", "group": "OH₂", "length_ang": 1.803, "bond_order": 0.46, "charge": -0.78, "hydrogen_bonds_accepted": 0, "angle_from_the_leaving_atom": 39}]}, {"point": "saddle 2", "what": "Between the two ends of its descents, H15 moves from O7 to As5.", "unstable_mode_per_cm": "763i", "that_mode_mostly_changes": ["As5–H15", "O7–H15"], "free_energy_at_25_C_kJ_per_mol": {"ωB97M-V": -66.8, "PBE0-D3(BJ)": -68.1, "r²SCAN-D4": -81.2, "LC-ωPBE-D3(BJ)": -58.9, "ωB97M-V in C-PCM": -95.7}, "energy_without_thermal_terms_by_ωB97M-V_kJ_per_mol": -124.3, "note": "By ωB97M-V, with the thermal terms, it lies under a neighbouring minimum, and so is no barrier from that side.", "centre": "Al2", "centre's_charge": 1.25, "centre's_neighbours": [{"atoms": "Al2–As5", "group": "AsH₂, which leaves", "length_ang": 4.304, "bond_order": 0, "charge": -0.5}, {"atoms": "Al2–O1", "group": "OH", "length_ang": 1.744, "bond_order": 0.59, "charge": -0.95, "hydrogen_bonds_accepted": 1, "angle_from_the_leaving_atom": 97}, {"atoms": "Al2–Cl3", "group": "Cl", "length_ang": 2.172, "bond_order": 0.78, "charge": -0.48, "hydrogen_bonds_accepted": 0, "angle_from_the_leaving_atom": 143}, {"atoms": "Al2–Cl4", "group": "Cl", "length_ang": 2.17, "bond_order": 0.78, "charge": -0.49, "hydrogen_bonds_accepted": 0, "angle_from_the_leaving_atom": 78}, {"atoms": "Al2–O7", "group": "OH₂", "length_ang": 1.787, "bond_order": 0.49, "charge": -0.81, "hydrogen_bonds_accepted": 0, "angle_from_the_leaving_atom": 38}], "other_changing_bonds": [{"atoms": "As5–H15", "length_ang": 1.934, "bond_order": 0.42}, {"atoms": "O7–H15", "length_ang": 1.157, "bond_order": 0.47}]}, {"point": "the products' complex", "molecules": "AlH₂O₂Cl₂⁻ + AsH₃ + 3 H₂O", "free_energy_at_25_C_kJ_per_mol": {"ωB97M-V": -152.1, "PBE0-D3(BJ)": -136.5, "r²SCAN-D4": -149.1, "LC-ωPBE-D3(BJ)": -141.9, "ωB97M-V in C-PCM": -170.3}, "energy_without_thermal_terms_by_ωB97M-V_kJ_per_mol": -209.0, "centre": "Al2", "centre's_charge": 1.22, "centre's_neighbours": [{"atoms": "Al2–As5", "group": "AsH₃, which leaves", "length_ang": 4.171, "bond_order": 0, "charge": 0.11}, {"atoms": "Al2–O1", "group": "OH", "length_ang": 1.748, "bond_order": 0.6, "charge": -0.95, "hydrogen_bonds_accepted": 1}, {"atoms": "Al2–Cl3", "group": "Cl", "length_ang": 2.186, "bond_order": 0.76, "charge": -0.49, "hydrogen_bonds_accepted": 0}, {"atoms": "Al2–Cl4", "group": "Cl", "length_ang": 2.187, "bond_order": 0.75, "charge": -0.5, "hydrogen_bonds_accepted": 0}, {"atoms": "Al2–O9", "group": "OH", "length_ang": 1.757, "bond_order": 0.56, "charge": -0.92, "hydrogen_bonds_accepted": 2}], "imaginary_modes_counted_as_real_per_cm": ["10i"]}], "barrier": {"at_25_C_kJ_per_mol": {"ωB97M-V": 36.1, "PBE0-D3(BJ)": 43.1, "r²SCAN-D4": 34.8, "LC-ωPBE-D3(BJ)": 44.4, "ωB97M-V in C-PCM": 29.1}, "range_over_the_methods_kJ_per_mol": 15.3, "that_range_as_percent_of_ωB97M-V's_barrier": 42, "by_ωB97M-V_it_runs": "from the reactants' complex to saddle 1", "its_parts_by_ωB97M-V_kJ_per_mol": {"energy_in_a_vacuum": 110.6, "the_continuum": -69.7, "zero_point_energy": -4.6, "thermal_enthalpy": -0.8, "minus_T_times_entropy": 0.7}, "the_same_rise_by_the_structures'_B3LYP-D4_kJ_per_mol": 52.7}, "rates": [{"celsius": 25, "barrier_by_ωB97M-V_kJ_per_mol": 36.1, "log10_of_the_rate_per_second_with_1_mol_per_L_of_etchant": {"ωB97M-V": 6.5, "PBE0-D3(BJ)": 5.2, "r²SCAN-D4": 6.7, "LC-ωPBE-D3(BJ)": 5.0, "ωB97M-V in C-PCM": 7.7}}, {"celsius": 80, "barrier_by_ωB97M-V_kJ_per_mol": 36.3, "log10_of_the_rate_per_second_with_1_mol_per_L_of_etchant": {"ωB97M-V": 7.5, "PBE0-D3(BJ)": 6.5, "r²SCAN-D4": 7.7, "LC-ωPBE-D3(BJ)": 6.3, "ωB97M-V in C-PCM": 8.5}}], "another_path": {"mechanism": "hydrolysis, in which the metal's uptake of water isn't counted as a step of its own", "points": ["the reactants' complex", {"point": "saddle 3", "what": "Between the two ends of its descents, H17 moves from O8 to As5.", "unstable_mode_per_cm": "1170i", "that_mode_mostly_changes": ["O8–H17", "As5–H17"], "free_energy_at_25_C_kJ_per_mol": {"ωB97M-V": -17.2, "PBE0-D3(BJ)": -21.2, "r²SCAN-D4": -30.4, "LC-ωPBE-D3(BJ)": -17.9, "ωB97M-V in C-PCM": -40.4}, "energy_without_thermal_terms_by_ωB97M-V_kJ_per_mol": -86.1, "centre": "Al2", "centre's_charge": 1.09, "centre's_neighbours": [{"atoms": "Al2–As5", "group": "AsH₃, which leaves", "length_ang": 2.496, "bond_order": 0.66, "charge": -0.06}, {"atoms": "Al2–O1", "group": "OH", "length_ang": 1.787, "bond_order": 0.55, "charge": -0.94, "hydrogen_bonds_accepted": 1, "angle_from_the_leaving_atom": 112}, {"atoms": "Al2–Cl3", "group": "Cl", "length_ang": 2.453, "bond_order": 0.5, "charge": -0.64, "hydrogen_bonds_accepted": 0, "angle_from_the_leaving_atom": 91}, {"atoms": "Al2–Cl4", "group": "Cl", "length_ang": 2.423, "bond_order": 0.49, "charge": -0.58, "hydrogen_bonds_accepted": 1, "angle_from_the_leaving_atom": 86}, {"atoms": "Al2–O7", "group": "OH", "length_ang": 1.768, "bond_order": 0.62, "charge": -0.99, "hydrogen_bonds_accepted": 0, "angle_from_the_leaving_atom": 124}], "other_changing_bonds": [{"atoms": "As5–H17", "length_ang": 1.768, "bond_order": 0.55}, {"atoms": "O8–H17", "length_ang": 1.267, "bond_order": 0.37}]}, {"point": "intermediate 2", "what": "an intermediate with the bond whole, and no new group other than water on the metal", "molecules": "AlAsH₅O₂Cl₂⁻ + 3 H₂O", "free_energy_at_25_C_kJ_per_mol": {"ωB97M-V": -82.8, "PBE0-D3(BJ)": -72.3, "r²SCAN-D4": -81.1, "LC-ωPBE-D3(BJ)": -81.2, "ωB97M-V in C-PCM": -94.2}, "energy_without_thermal_terms_by_ωB97M-V_kJ_per_mol": -156.3, "centre": "Al2", "centre's_charge": 1.11, "centre's_neighbours": [{"atoms": "Al2–As5", "group": "AsH₃, which leaves", "length_ang": 2.58, "bond_order": 0.55, "charge": 0.32}, {"atoms": "Al2–O1", "group": "OH", "length_ang": 1.772, "bond_order": 0.58, "charge": -0.95, "hydrogen_bonds_accepted": 1, "angle_from_the_leaving_atom": 117}, {"atoms": "Al2–Cl3", "group": "Cl", "length_ang": 2.361, "bond_order": 0.56, "charge": -0.59, "hydrogen_bonds_accepted": 0, "angle_from_the_leaving_atom": 83}, {"atoms": "Al2–Cl4", "group": "Cl", "length_ang": 2.381, "bond_order": 0.54, "charge": -0.57, "hydrogen_bonds_accepted": 1, "angle_from_the_leaving_atom": 87}, {"atoms": "Al2–O7", "group": "OH", "length_ang": 1.772, "bond_order": 0.58, "charge": -0.94, "hydrogen_bonds_accepted": 1, "angle_from_the_leaving_atom": 118}]}, {"point": "saddle 4", "what": "Between the two ends of its descents, Al2–As5 breaks.", "unstable_mode_per_cm": "41i", "that_mode_mostly_changes": ["Al2–As5"], "free_energy_at_25_C_kJ_per_mol": {"ωB97M-V": -81.9, "PBE0-D3(BJ)": -70.1, "r²SCAN-D4": -78.6, "LC-ωPBE-D3(BJ)": -79.3, "ωB97M-V in C-PCM": -94.0}, "energy_without_thermal_terms_by_ωB97M-V_kJ_per_mol": -149.7, "centre": "Al2", "centre's_charge": 1.13, "centre's_neighbours": [{"atoms": "Al2–As5", "group": "AsH₃, which leaves", "length_ang": 2.727, "bond_order": 0.44, "charge": 0.28}, {"atoms": "Al2–O1", "group": "OH", "length_ang": 1.777, "bond_order": 0.53, "charge": -0.91, "hydrogen_bonds_accepted": 2, "angle_from_the_leaving_atom": 100}, {"atoms": "Al2–Cl3", "group": "Cl", "length_ang": 2.275, "bond_order": 0.64, "charge": -0.55, "hydrogen_bonds_accepted": 0, "angle_from_the_leaving_atom": 83}, {"atoms": "Al2–Cl4", "group": "Cl", "length_ang": 2.324, "bond_order": 0.61, "charge": -0.56, "hydrogen_bonds_accepted": 0, "angle_from_the_leaving_atom": 81}, {"atoms": "Al2–O7", "group": "OH", "length_ang": 1.785, "bond_order": 0.57, "charge": -0.93, "hydrogen_bonds_accepted": 1, "angle_from_the_leaving_atom": 145}]}, "the products' complex"], "barrier_at_25_C_kJ_per_mol": {"ωB97M-V": 59.3, "PBE0-D3(BJ)": 56.0, "r²SCAN-D4": 45.0, "LC-ωPBE-D3(BJ)": 56.2, "ωB97M-V in C-PCM": 58.0}}, "net_reaction": {"about": "That bond's reaction with the neutral reagent, between separate molecules in the continuum with no explicit water, each at 1 mol/L but for water, which is pure. Against eight measured equilibria, ωB97M-V's net reactions are 28 kJ/mol (109%) too favourable for the four in which HF replaces a borate's OH, and 6 (47%) off on average for the rest.", "smiles": "O + [OH2]->[Al]([Cl])([Cl])[AsH2] >> [AsH3] + [OH][Al](<-[OH2])([Cl])[Cl]", "free_energy_at_25_C_kJ_per_mol": {"ωB97M-V": -81.6, "PBE0-D3(BJ)": -67.8, "r²SCAN-D4": -82.5, "LC-ωPBE-D3(BJ)": -74.2, "CCSD(T)": -80.0, "ωB97M-V in C-PCM": -84.1}, "energy_without_thermal_terms_by_ωB97M-V_kJ_per_mol": -62.5}, "other_saddles_or_held_points": {"about": "These are the structures' own B3LYP-D4 energies, with no thermal terms, above the reactants' complex. None is on the paths above.", "list": [{"between": ["the reactants' complex", "the products' complex"], "is_a_saddle": true, "energy_kJ_per_mol": 65.7, "changing_bonds_ang": ["Al–As 3.16", "As–H 2.43"]}]}, "starts_in_the_search": 9618, "series": ["AlCl₂(H₂O) bound to an element of group V, in which what changes is the group that leaves", "AlCl₂(H₂O)–AsH₂ with each etchant"], "structures_ang": {"the separate cluster": ["O 1.563 0.626 0.240", "Al -0.317 0.415 0.195", "Cl -1.082 2.288 -0.600", "Cl -0.775 0.290 2.311", "As -0.726 -1.506 -1.238", "H 2.083 0.505 -0.577", "H 2.002 1.318 0.768", "H -2.233 -1.429 -0.996", "H -0.516 -2.506 -0.104"], "the reactants' complex": ["O 1.099 -1.162 -0.943", "Al 0.210 -2.266 0.115", "Cl 1.599 -3.112 1.597", "Cl -0.535 -3.944 -1.095", "As -1.523 -0.978 1.277", "O 2.292 0.918 0.330", "O -1.296 2.671 -0.701", "O 0.128 2.051 1.571", "O -0.546 0.563 -2.408", "H 1.735 -1.544 -1.566", "H 1.885 0.138 -0.131", "H -2.209 -2.189 1.903", "H -2.485 -0.920 0.095", "H 2.927 0.536 0.954", "H -2.230 2.568 -0.464", "H -0.803 2.492 0.139", "H 0.943 1.657 1.167", "H -0.402 1.272 1.828", "H 0.018 -0.037 -1.872", "H -0.807 1.286 -1.796"], "saddle 1": ["O -1.431 -0.516 -0.356", "Al -0.342 -0.022 0.924", "Cl -0.980 1.328 2.508", "Cl 1.173 -1.440 1.600", "As -2.601 -2.010 2.429", "O 1.610 0.344 -2.344", "O -0.387 -1.441 -2.645", "O 2.489 2.652 1.139", "O 0.678 1.169 -0.065", "H -2.073 -1.127 0.064", "H -0.840 -1.128 -1.812", "H -3.882 -1.190 2.226", "H -3.179 -3.199 1.645", "H 2.450 -0.130 -2.238", "H 0.936 -0.356 -2.560", "H -0.994 -1.219 -3.367", "H 2.110 3.481 1.473", "H 2.829 2.203 1.930", "H 1.362 1.740 0.399", "H 1.076 0.859 -0.949"], "intermediate 1": ["O 2.238 -0.328 0.556", "Al 1.679 1.209 1.151", "Cl 2.850 2.875 0.414", "Cl 1.541 1.287 3.310", "As -2.426 -0.112 1.869", "O 0.123 -1.968 0.049", "O -0.399 -1.242 -2.514", "O -0.379 1.413 -2.032", "O 0.003 1.420 0.520", "H 3.078 -0.693 0.867", "H 0.938 -1.441 0.245", "H -2.846 -1.107 0.781", "H -1.694 -1.200 2.662", "H -0.578 -1.503 0.551", "H -0.232 -1.565 -1.587", "H -1.265 -1.602 -2.755", "H -0.445 0.450 -2.276", "H -1.235 1.802 -2.273", "H -0.159 1.439 -0.490", "H -0.791 0.864 0.953"], "saddle 2": ["O 1.509 -1.602 0.530", "Al 0.548 -1.187 1.926", "Cl 1.780 -0.568 3.604", "Cl -0.774 -2.794 2.538", "As -3.066 -0.246 -0.213", "O 0.244 -0.971 -1.785", "O -0.504 0.181 1.462", "O 0.569 2.389 0.511", "O 1.035 1.618 -2.044", "H 2.084 -2.378 0.555", "H 0.734 -1.252 -0.969", "H -2.700 0.694 -1.367", "H -2.620 -1.484 -1.000", "H -0.682 -0.901 -1.487", "H -1.448 0.005 0.815", "H -0.079 1.032 1.124", "H 1.429 2.575 0.918", "H 0.770 2.164 -0.437", "H 0.440 2.052 -2.674", "H 0.730 0.673 -2.007"], "the products' complex": ["O 0.031 -0.948 -2.243", "Al -0.212 -1.330 -0.554", "Cl -2.093 -2.397 -0.235", "Cl 1.398 -2.597 0.209", "As -1.135 -0.861 3.487", "O -1.272 2.264 -1.274", "O 1.077 1.521 -2.821", "O 2.063 1.649 -0.163", "O -0.225 0.213 0.286", "H 0.717 0.607 -2.709", "H 0.158 -1.670 -2.872", "H -0.563 -2.271 3.565", "H -2.578 -1.335 3.617", "H -0.980 -0.608 4.981", "H -0.565 2.199 -1.948", "H 1.567 1.661 -1.982", "H 1.265 1.111 0.072", "H 2.815 1.058 -0.007", "H -0.457 0.181 1.232", "H -1.011 1.556 -0.641"], "saddle 3": ["O -1.652 -1.326 -0.692", "Al -0.625 -0.352 -1.783", "Cl 0.226 -2.411 -2.811", "Cl -1.384 1.682 -0.707", "As 1.609 0.146 -0.787", "O -0.008 2.492 2.051", "O -1.167 0.252 -3.353", "O 1.172 0.089 2.195", "O -1.035 -1.336 1.914", "H -0.428 2.310 1.180", "H -1.604 -2.264 -0.930", "H 2.058 1.529 -1.199", "H 2.749 -0.644 -1.385", "H 0.613 3.217 1.881", "H -1.265 -1.330 0.938", "H -0.977 -0.378 -4.063", "H 1.529 0.086 0.979", "H 0.355 -0.503 2.153", "H -0.961 -2.272 2.153", "H 0.796 1.013 2.266"], "intermediate 2": ["O -0.448 1.605 -0.048", "Al 0.710 0.348 0.420", "Cl 2.219 0.920 -1.304", "Cl -0.504 -0.160 2.404", "As 2.660 1.050 1.956", "O -2.398 0.279 -1.513", "O 0.637 -1.334 -0.133", "O -3.110 -1.212 0.735", "O -0.564 -1.573 -2.542", "H -1.825 -0.362 -1.992", "H -0.103 2.177 -0.750", "H 3.205 2.435 1.732", "H 3.926 0.251 1.790", "H -1.749 0.814 -0.992", "H 0.028 -1.198 -3.211", "H 0.134 -1.914 0.457", "H 2.537 1.046 3.457", "H -2.368 -0.955 1.316", "H -0.059 -1.506 -1.686", "H -2.928 -0.712 -0.096"], "saddle 4": ["O -0.304 -1.055 0.370", "Al -0.440 0.708 0.196", "Cl 1.556 1.139 -0.809", "Cl -2.244 1.133 1.598", "As 0.914 1.488 2.432", "O -0.818 0.053 -3.560", "O -1.341 1.284 -1.233", "O 1.946 -1.934 1.662", "O -0.049 -2.258 -2.126", "H -1.666 -0.059 -4.014", "H -1.043 -1.476 0.834", "H 0.901 2.964 2.761", "H 2.402 1.256 2.574", "H -1.038 0.541 -2.717", "H -0.311 -1.513 -2.711", "H -2.293 1.368 -1.083", "H 0.478 0.975 3.786", "H 2.334 -1.146 2.070", "H -0.126 -1.872 -1.222", "H 1.142 -1.595 1.194"]}, "run_times": ["search by a learned potential (OrbMol-v2) plus a model of solvation, 5 runs (11 to 20 atoms): 147 to 1,106 s each on 16 vCPUs (AMD EPYC, Intel Xeon).", "convergence of saddles, with the descents to their ends, by B3LYP-D4 in C-PCM water, in PySCF, 5 runs (20 atoms): 515 to 769 s each on 8 vCPUs (AMD EPYC).", "relaxation of the lowest candidates by B3LYP-D4 in C-PCM water, in PySCF, 4 runs (20 atoms): 327 to 408 s each on 8 vCPUs (AMD EPYC, Intel Xeon).", "vibrations by B3LYP-D4 in C-PCM water, in PySCF, 8 runs (20 atoms): 429 to 644 s each on 16 vCPUs (AMD EPYC, Intel Xeon).", "def2-TZVPD single points in PySCF, in four functionals in SMD water, and in ωB97M-V also in C-PCM and a vacuum, 14 runs (3 to 20 atoms): 18 to 726 s each on 4 vCPUs (AMD EPYC, Intel Xeon).", "search by a learned potential (OrbMol-v2) plus a model of solvation, 4 runs (3 to 9 atoms): 10 to 178 s each on 4 vCPUs (AMD EPYC).", "relaxation of the lowest candidates by B3LYP-D4 in C-PCM water, in PySCF, 5 runs (3 to 11 atoms): 17 to 127 s each on 4 vCPUs (AMD EPYC).", "vibrations by B3LYP-D4 in C-PCM water, in PySCF, 5 runs (3 to 11 atoms): 7 to 166 s each on 4 vCPUs (AMD EPYC)."]}